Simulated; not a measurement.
{"formula": "LaAgTe2", "space_group": "P2_1/c", "property": "refractive index and optical absorption", "method": {"name": "r²SCAN+rVV10 by independent particles, moved to HSE06's gap, without excitons, local fields, phonons or spin–orbit coupling", "program": "dft", "known_error": "In our tests on 54 crystals with direct gaps over 1.2 eV, it missed the refractive index measured below the gap by 3% on average, while Abbe numbers were about a quarter too high, and absorption near the edge was often only half the measured."}, "notes": ["If p, d or f levels of Te form a band edge, spin–orbit coupling mixes them, which can brighten a weak or forbidden transition, though not one that parity forbids, and can shrink the spread between polarisations. r²SCAN+rVV10 misplaces the f levels of La, so the transitions from or to them are unreliable.", "The onsets share the error of HSE06's gap. In our tests on 80 compounds of Cu or Ag, HSE06 missed the measured gap by 0.35 eV on average, and was usually too narrow.", "Coordinates of k are in the reciprocal axes of the conventional cell.", "The remaining notes are on the crystal's structure and ground state.", "r²SCAN+rVV10 puts Cu's and Ag's filled d levels too high, so such a compound's gap is typically 0.6 to 1.1 eV too narrow, and can close.", "With spin–orbit coupling a gap in r²SCAN+rVV10 is usually too narrow, so it needn't be nearer the real one than the gap without."], "caution": "Some of these results are doubtful; see the notes after them.", "structure": {"cell": {"a": 8.012, "b": 8.716, "c": 8.476, "beta": 114.6}, "sites": [["Ag", "4e", 0.2428, 0.2151, 0.3436], ["La", "4e", 0.2474, 0.631, 0.5131], ["Te", "4e", 0.0563, 0.5714, 0.7833], ["Te", "4e", 0.4756, 0.1723, 0.1693]], "relaxed_in": "r²SCAN+rVV10", "starting_structure": "a calculated one from the Alexandria database"}, "values": {"refractive_index_at_long_wavelengths": 2.94, "electronic_permittivity": 8.64, "refractive_index_at_589_nm": 3.72, "refractive_index_at_589_nm_by_polarisation": {"at 13° from c": 3.51, "at 38° from a": 3.61, "along b": 4.04}, "birefringence_at_long_wavelengths": 0.13, "birefringence_at_589_nm": 0.534, "abbe_number": null, "onset_of_direct_absorption_at_1_per_μm_eV": 2.1, "onset_above_band_gap_eV": 0.18, "onset_of_direct_absorption_at_10_per_μm_eV": 2.36, "direct_absorption_at_589_nm_per_μm": 1.2, "efficiency_of_an_ideal_solar_cell_0.5_μm_thick_by_direct_absorption_percent": 19.8}, "ground_state": {"method": "r²SCAN+rVV10", "program": "dft", "energy_above_hull_meV_per_atom": 90, "magnetic_order": "none"}, "notes_on_the_results": {"notes": ["Every transition is moved up by 0.31 eV, which makes the least direct gap 1.95 eV, as in HSE06. The band gap in HSE06 is 1.91 eV, and without phonons nothing is absorbed between the two.", "The transition across r²SCAN+rVV10's least direct gap, at a point near k = (0.06, 0, −0.08), is weak: its Kane energy 2|p|²/m is 0.28 eV, as a mean over polarisations. The first transition at that point whose mean Kane energy is 1 eV or more lies 0.59 eV higher.", "Some polarisation reaches 1 per μm at 2.01 eV, and at 2.19 eV all of them do, a spread of 0.18 eV. The first polarisation lies along b and the last at 8° from a, 90° apart.", "Up to 9 eV, the mean ε₂, smoothed by 0.1 eV, has a peak of 12 at 3.0 eV.", "Light of 589 nm lies above the direct gap, so the index there is the real part of a complex one, which we haven't tested and which can change fast with the wavelength. The mean index rises by 0.7494 from 656 to 486 nm, for an Abbe number of 3.6, which doesn't count, since the crystal absorbs at or near those wavelengths.", "Sunlight (AM1.5G) offers 16.7 mA/cm² above the band gap of 1.91 eV, of which a film 500 nm thick on a mirror, with no reflection at its front, absorbs 13.4. With only the radiative loss of a perfect absorber with that gap, a film's efficiency would be 19.8%.", "Spin–orbit coupling, which is left out, narrows the least direct gap by 0.22 eV, and may move the onsets by as much. The absorption at 589 nm could then be much stronger.", "The remaining notes are on the crystal's structure and ground state.", "Another structure of this formula, one from Alexandria in space group P2_1/c too but with its atoms arranged differently, lies 84 meV per atom below the crystal."]}, "run_times": {"this_property": ["HSE06 single point with band energies (16 atoms, 20 k-points, bands at 10 k-points): 32 s on 32 vCPUs (Intel Xeon).", "r²SCAN+rVV10 single point with independent-particle optics (16 atoms, 32 k-points, 265 bands, k·p interpolation between the k-points): 4.7 min on 4 vCPUs (Intel Xeon).", "r²SCAN+rVV10 single point with independent-particle optics (16 atoms, 32 k-points, 1 k-point for the optics, 80 empty bands): 99 s on 4 vCPUs (Intel Xeon).", "Together these used 42 vCPU-minutes."]}}